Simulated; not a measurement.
{"series": "Rh(C2H4)2(acac)* → Rh(C2H4)2* + acac* (acac is acetylacetonate, C5H7O2) on Rh(211)", "what_changes": "the layer that covers the face", "about": "These values are gathered from the members' own records, and the series may have further members that aren't given here. A pair of members is compared in the methods that have both. The methods disagree on it if two put it in opposite orders, each by more than any stated margin, and it's otherwise too close to tell if one is within that margin. Signs are counted likewise. A percentage is null where the mean size is within the margin. Agreement between methods doesn't show that they're right.", "quantities": [{"quantity": "the top above the free molecule, in eV", "methods_and_checks": ["Plane-wave PAW DFT. rev-vdW-DF2 made the structures and vibrations, from starts that learned potentials proposed, and r²SCAN+rVV10, optB88-vdW and RPBE are single points on those structures. optB88-vdW is close kin to rev-vdW-DF2, so their agreement shows little. RPBE has no dispersion, so it binds large fragments too weakly, to the slab and to each other. A star marks what is adsorbed. Energies are electronic, with no zero-point energy unless they say so. PET-MAD ran with D3 dispersion. A covered cell keeps its whole layer, and no barrier to getting through that is counted. Against 15 barriers of small molecules on Ru, Rh, Ir and NiAl, derived from measurements (three are those of functionals that match molecular beams, one of them RPBE), the mean absolute error was 0.41 eV (46% of the mean size) in rev-vdW-DF2, 0.50 (55%) in r²SCAN+rVV10, 0.35 (39%) in optB88-vdW and 0.16 (18%) in RPBE. On average rev-vdW-DF2 put the 7 from the gas 0.56 eV (77%) too low, the 5 splittings on the surface 0.29 eV (31%) too low and the 3 recombinations 0.28 eV (22%) too high. In rev-vdW-DF2, 29 differences between them of over 0.2 eV (0.87 on average) were 58% off, and 86% had the right sign. So rev-vdW-DF2 missed our pass mark (0.2 eV and 25%, with differences under 50% off and 85% right in sign). RPBE met it. Trends between faces are barely tested. No measured case had a halogen, a precursor or a large ligand, or was on Mo or a silicide. That check is of clean faces. Among spectators only two values were checked, water's binding among O on Ru and CO's barrier to burning among O on Rh (with 0.44 of a layer, against the measured 0.5), and the mean absolute error was 0.18 eV (20% of the mean size) in rev-vdW-DF2, 0.33 (37%) in r²SCAN+rVV10, 0.18 (21%) in optB88-vdW and 0.27 (30%) in RPBE. These are too few for a pass."], "members": [{"member": "none", "rev-vdW-DF2": -2.32, "r²SCAN+rVV10": -2.85, "optB88-vdW": -2.39, "RPBE": 0.13}, {"member": "Si*, 8 in the cell, or 4.5 a nm²", "rev-vdW-DF2": -2.42, "r²SCAN+rVV10": -3.1, "optB88-vdW": -2.4, "RPBE": 0.25}, {"member": "Al*, 10 in the cell, or 5.6 a nm²", "note": "The Rh–O distance is already 2.40 Å in the minimum before this saddle, which is past what counts as a bond. Its own record lists doubts.", "rev-vdW-DF2": -2.6, "r²SCAN+rVV10": -2.93, "optB88-vdW": -2.72, "RPBE": -0.25}, {"member": "NH*, 14 in the cell, or 7.9 a nm²", "rev-vdW-DF2": 0.63, "r²SCAN+rVV10": 0.34, "optB88-vdW": 0.39, "RPBE": 2.51}, {"member": "O*, 14 in the cell, or 7.9 a nm²", "note": "The reactants are still whole on both sides of this saddle, so it only changes how they're bound. Its own record lists doubts. ", "r²SCAN+rVV10": -0.67, "optB88-vdW": -0.42, "RPBE": 2.89}, {"member": "B*, 20 in the cell, or 11.2 a nm²", "rev-vdW-DF2": -2.41, "r²SCAN+rVV10": -2.8, "optB88-vdW": -2.37}, {"member": "H*, 20 in the cell, or 11.2 a nm²", "rev-vdW-DF2": -1.52, "r²SCAN+rVV10": -2.13, "optB88-vdW": -1.51, "RPBE": 1.15}]}]}